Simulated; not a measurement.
{"material": "amorphous As₄₆Te₅₄", "family": "infrared chalcogenide glasses", "design": {"base": "Te", "second": "As", "second_percent": 46, "third": null, "third_percent": 0, "fourth": null, "fourth_percent": 0}, "nominal_atomic_percent": {"As": 46.0, "Te": 54.0}, "method": "One cell of this glass, which learned potentials quenched from the melt and DFT then relaxed. One cell's values scatter about the glass's. The melts were cooled under a load, which was chosen to bring six trial glasses near their measured densities. So fast a quench leaves more disorder than a real glass has, and the composition may really crystallise or unmix. VASP then calculated the cells in r²SCAN+rVV10 at one k-point, without spin. A cell counts as relaxed if no force is over 0.15 eV/Å. A learned potential proposes how the ions follow a strain or a field, and directions in which it slides are pinned. That can leave one cell's modulus a fifth too high. The moduli are Voigt's averages, an upper bound. Neighbours are counted within 0.4 Å of the sum of their covalent radii but not across four-membered rings, and their means are over the atoms. The mean bond length averages each kind of bond's median. The formation energy is from the elements' crystals and molecules, whose runs had their own cutoff and k-meshes, with no correction. The electrons' responses are plain r²SCAN's. The spectrum is of independent electrons on a finer mesh, with the empty bands raised by HSE06's shift. Tauc's line is fitted where α is 100,000 to 400,000 per cm. The index is at 1550 nm, from that spectrum alone. The index leaves out the defects' absorption, below the Tauc gap or under 0.25 eV in r²SCAN. A nearly gapless cell's index can be a fifth from the others'.", "check_against_measurements": {"summary": "Against measurements on chalcogenide films and glasses, this method's mean error, and its root-mean-square error in a change, were: density 3% low and 4% (32 cases, and 1 with no value); Young's modulus 14% low and 20% (32 cases); index 7% high and 11% (18 cases); dielectric constant κ 4% high and 24% (8 cases, and 2 with no value); Tauc gap 22% low and 29% (27 cases). Over amorphous materials of all sorts, they were 1% high and 2% for 50 bond lengths, and 1% high and 13% for 53 coordination numbers. Between like materials the Tauc gap did no better than predicting no change. There were too few cases to judge dielectric constant κ. No formation energy or thermal conductivity was compared.", "properties": {"density": {"bar": "met", "least_change_taken_as_resolved": "10%"}, "Young's modulus": {"bar": "missed, with an error in a change of 20%, against a bar of 13% and 44% for predicting no change", "least_change_taken_as_resolved": "22%"}, "refractive index": {"bar": "missed, with an error in a change of 11%, against a bar of 3.5% and 22% for predicting no change", "least_change_taken_as_resolved": "13%"}, "mean bond length": {"bar": "missed, with an error in a change of 2.7% among films, against a bar of 2% and 22% for predicting no change", "least_change_taken_as_resolved": "4%"}, "mean coordination number": {"bar": "missed, with an error in a change of 13% (15% among films), against a bar of 10% and 69% for predicting no change", "least_change_taken_as_resolved": "17%"}}, "failed": {"Tauc gap, between like materials": "an error in a change of 29%, against a bar of 9% and 24% for predicting no change"}}, "atoms_in_the_cell": {"As": 46, "Te": 54}, "density_g_per_cm3": 5.246, "youngs_modulus_gpa": 18.344, "mean_coordination": 2.5, "mean_bond_length_angstrom": 2.634, "formation_energy_ev_per_atom": 0.118, "bulk_modulus_gpa": 16.199, "shear_modulus_gpa": 6.995, "failures": [], "structure_from_the_learned_potential": {"cubic_cell_side_angstrom": 14.61, "positions_angstrom": {"As": [[8.189, 3.3, 0.258], [10.227, 2.104, 14.167], [7.153, 8.712, 14.284], [4.393, 10.652, 11.306], [14.454, 8.594, 10.451], [1.589, 13.613, 13.95], [13.301, 0.821, 7.549], [7.66, 3.201, 12.111], [4.036, 13.303, 14.201], [0.054, 6.144, 3.04], [3.074, 0.941, 14.544], [7.17, 11.799, 9.622], [6.853, 5.532, 12.229], [7.919, 3.47, 9.623], [5.315, 2.234, 12.058], [3.937, 8.464, 5.933], [13.253, 2.397, 12.0], [5.995, 8.864, 3.566], [1.373, 13.032, 1.704], [5.034, 7.782, 13.351], [13.726, 10.786, 11.452], [1.799, 8.874, 12.905], [2.5, 0.566, 2.332], [3.878, 9.955, 13.662], [10.832, 6.964, 4.06], [2.868, 11.236, 4.69], [5.925, 8.677, 7.375], [10.565, 7.629, 6.416], [12.099, 9.029, 3.678], [12.327, 0.074, 3.938], [11.75, 8.359, 12.795], [7.134, 5.842, 9.773], [12.921, 7.224, 7.024], [10.222, 13.158, 7.609], [0.778, 4.31, 9.109], [8.632, 6.971, 13.256], [4.172, 6.861, 0.861], [1.014, 7.787, 4.636], [13.742, 9.024, 5.555], [4.304, 4.497, 12.337], [7.008, 1.775, 3.376], [4.32, 2.536, 5.997], [10.772, 7.217, 0.174], [7.079, 14.467, 6.108], [13.374, 12.489, 4.513], [7.49, 8.429, 5.478]], "Te": [[1.362, 12.063, 10.931], [1.703, 1.859, 8.791], [3.484, 7.616, 10.126], [10.986, 13.527, 11.133], [12.335, 8.981, 8.959], [4.6, 5.208, 9.231], [5.632, 2.148, 9.392], [4.267, 6.212, 4.629], [9.933, 9.527, 1.14], [4.804, 4.372, 0.375], [4.781, 13.324, 11.67], [9.665, 5.329, 7.188], [12.695, 0.033, 13.0], [7.478, 2.443, 6.082], [11.098, 1.102, 6.12], [1.171, 13.416, 5.001], [1.656, 5.101, 6.733], [13.428, 7.984, 1.655], [10.024, 13.479, 3.336], [9.836, 11.659, 5.498], [13.978, 3.25, 0.154], [11.565, 2.917, 1.647], [8.856, 13.298, 0.065], [0.779, 2.542, 2.592], [8.771, 3.645, 2.89], [6.833, 11.427, 3.589], [6.834, 9.645, 11.217], [1.611, 2.446, 5.618], [4.675, 2.983, 3.414], [1.697, 3.998, 12.549], [4.308, 12.122, 2.662], [8.305, 13.92, 12.005], [13.377, 12.802, 1.829], [1.697, 6.737, 14.433], [7.012, 5.834, 5.814], [12.735, 5.186, 4.531], [1.71, 1.391, 11.557], [9.441, 10.818, 8.788], [14.521, 10.418, 13.912], [7.34, 7.231, 1.953], [1.376, 12.416, 8.137], [2.077, 8.082, 7.799], [8.105, 14.524, 8.558], [11.889, 1.868, 9.579], [10.992, 3.937, 12.435], [10.76, 11.317, 13.771], [13.206, 12.823, 8.031], [5.407, 11.26, 7.648], [6.712, 1.147, 0.499], [1.685, 9.682, 2.938], [9.884, 7.738, 11.047], [13.61, 6.676, 12.065], [12.819, 4.228, 8.399], [4.458, 14.526, 6.329]]}}, "structure_relaxed_by_dft": {"cubic_cell_side_angstrom": 14.846, "positions_angstrom": {"As": [[8.346, 3.354, 0.181], [10.374, 2.13, 14.273], [7.284, 8.811, 14.542], [4.461, 10.91, 11.668], [14.788, 8.627, 10.694], [1.595, 14.211, 14.196], [13.626, 0.722, 7.783], [7.717, 3.472, 12.293], [3.966, 13.543, 14.475], [14.661, 6.268, 2.813], [3.236, 1.001, 0.217], [7.186, 11.869, 9.68], [6.906, 5.791, 12.357], [8.015, 3.647, 9.779], [5.399, 2.46, 12.296], [3.941, 8.582, 5.936], [13.356, 2.445, 12.027], [6.129, 8.949, 3.586], [1.339, 13.207, 1.6], [5.102, 8.0, 13.602], [13.971, 10.836, 11.619], [1.897, 9.075, 13.181], [2.461, 0.385, 2.569], [3.971, 10.158, 14.029], [10.94, 7.257, 4.208], [2.845, 11.345, 4.67], [5.948, 8.8, 7.388], [10.787, 7.795, 6.634], [12.29, 9.3, 3.863], [12.665, 0.028, 4.101], [12.034, 8.658, 13.116], [7.219, 6.027, 9.868], [13.191, 7.355, 7.132], [10.304, 13.355, 7.78], [0.736, 4.535, 9.289], [8.712, 6.944, 13.598], [4.263, 7.064, 0.882], [1.019, 7.749, 4.439], [14.103, 9.077, 5.576], [4.226, 4.668, 12.624], [7.369, 1.703, 3.391], [4.545, 2.555, 5.976], [11.213, 7.598, 0.404], [7.029, 14.47, 6.327], [13.629, 12.603, 4.559], [7.602, 8.546, 5.533]], "Te": [[1.307, 12.221, 11.132], [1.774, 2.164, 8.967], [3.713, 7.86, 10.129], [11.028, 13.726, 11.119], [12.717, 9.102, 9.114], [4.696, 5.36, 9.38], [5.762, 2.285, 9.617], [4.317, 6.284, 4.733], [10.067, 9.864, 1.162], [4.865, 4.559, 0.373], [4.783, 13.55, 11.958], [9.805, 5.461, 7.209], [12.785, 0.011, 12.962], [7.882, 2.071, 5.961], [11.427, 1.01, 6.357], [1.2, 13.488, 5.072], [1.728, 5.281, 6.912], [13.521, 8.406, 1.671], [10.379, 13.764, 3.419], [9.89, 12.011, 5.58], [14.075, 1.927, 0.305], [11.629, 2.531, 1.694], [8.814, 13.73, 14.772], [0.759, 2.43, 2.617], [8.911, 3.743, 2.861], [6.896, 11.502, 3.601], [6.935, 9.941, 11.496], [1.905, 2.689, 5.647], [4.897, 2.663, 3.384], [1.718, 3.85, 12.834], [4.383, 12.272, 2.687], [8.408, 14.146, 12.056], [13.562, 13.036, 1.905], [1.769, 6.97, 14.778], [7.11, 5.971, 5.828], [12.811, 5.408, 4.444], [1.814, 1.369, 11.67], [9.43, 10.878, 8.779], [0.033, 10.719, 14.082], [7.514, 7.389, 1.963], [1.319, 12.483, 8.35], [2.129, 8.317, 7.915], [8.203, 14.788, 8.678], [12.098, 1.983, 9.65], [11.341, 4.058, 12.749], [10.898, 11.565, 13.988], [13.43, 12.974, 8.255], [5.386, 11.375, 7.73], [6.924, 1.161, 0.311], [1.677, 9.802, 2.876], [10.023, 7.906, 11.57], [13.843, 6.855, 12.431], [12.997, 4.39, 8.519], [4.44, 14.831, 6.612]]}}, "run_times": ["melt and quench on a learned NEP in LAMMPS, and an anneal on PET-MAD-S 1.6, 6 runs (100 atoms): 926 to 1,060 s each on 4 vCPUs (AMD EPYC).", "r²SCAN+rVV10 relaxation in VASP, 6 runs (100 atoms): 1,094 to 2,381 s each on 16 vCPUs (AMD EPYC, Intel Xeon).", "r²SCAN response to a field in VASP, 2 runs (100 atoms): 1,701 to 9,329 s each on 16 vCPUs (AMD EPYC, Intel Xeon).", "r²SCAN+rVV10 force constants in VASP, 2 runs (100 atoms): 886 to 1,232 s each on 16 vCPUs (AMD EPYC).", "r²SCAN+rVV10 elastic constants in VASP, 6 runs (100 atoms): 831 to 1,535 s each on 16 vCPUs (AMD EPYC, Intel Xeon).", "HSE06 levels in VASP, 4 runs (100 atoms): 113 to 218 s each on 16 vCPUs (AMD EPYC, Intel Xeon).", "r²SCAN optical spectrum in VASP, 4 runs (100 atoms): 344 to 1,006 s each on 16 vCPUs (AMD EPYC, Intel Xeon).", "r²SCAN response to a field in VASP, with no result, 2 runs: 61 to 3,853 s each on 16 vCPUs (Intel Xeon)."]}